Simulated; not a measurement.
{"material": "amorphous SiO₂/largely crystalline HfO₂ with an oxide layer of 50% Ba and 50% Dy", "family": "dipole layers between amorphous silica and largely crystalline hafnia", "design": {"dopant": "Dy", "codopant": "Ba", "share": 50}, "added_cations_1e14_per_cm2": {"Ba": 3.63, "Dy": 3.63}, "method": "Learned potentials made this structure. NEP89 quenched the two films, and PET-MAD relaxed them, and then, with every mass set to 25 u, melted the middle of the stack at 5000 K, held it at 3200 K for 4.5 ps, cooled it to 1400 K in 9 ps and then to 100 K, and relaxed it. r²SCAN in our DFT code at 500 eV (PAW, Γ point, dipole correction) then relaxed it for up to 12 steps, towards 0.12 eV/Å. Atoms tagged 0 stayed where the potentials put them, and those tagged 2 moved as one body. The undoped stacks' and crystalline oxides' values were calculated beforehand in our DFT code, with the same PAW files. A threshold shift is the vacuum step of a blank, which is the same stack with a layer of HfO₂, less this stack's. The learned potential is poor for open 4f shells, so it melted Y in place of Dy, and only the DFT relaxation tells the two apart. There Dy is trivalent, with its 4f electrons held in the core, so their levels are left out of the gap.", "check_against_measurements": "This method missed its check: for six elements, differences between mean shifts were 0.32 V off, where 0.25 was allowed and predicting no change gives 0.44. That supports a large change's direction, and not its size. The other quantities are unchecked. No measured shift was compared for Ba. Measured with Dy alone, in other stacks: about −0.25 V from a 1 nm cap, of which an unknown share reached the interface (Van Elshocht et al., Journal of Vacuum Science and Technology B 27, 209, 2009).", "limits": "There is no silicon channel, gate metal or fixed charge, and the layer was put at the interface by hand. The potentials have no explicit long-range electrostatics. PET-MAD's energies favour large dipoles more than r²SCAN's do, so it probably exaggerates differences between layers. The slab's free faces can set its gap. The melt's height is fixed by an assumed volume for each oxide, which the added thickness mostly repeats.", "note": "This is one small glass. Its step scatters from glass to glass by 0.6 to 1.2 V, depending on the layer, so only the mean of many is a prediction. A state's shares are as our DFT code divides it among the atoms, and another division would give other shares.", "caution": "Some of these results are doubtful; see the notes after them.", "zero_of_the_shifts": "The blank only adds HfO₂ to HfO₂, which should shift nothing, yet its vacuum step lies 0.26 ± 0.05 V from that of the stack with no layer, for an unknown cause. So the zero of these shifts is unsure by about that much, and those from the blank were mostly more negative than the measured ones.", "threshold_shift_of_all_cells_V": {"mean": -0.98, "standard_error": 0.08, "cells": 128, "mean_from_the_stack_with_no_layer": -0.715}, "r2SCAN": {"vacuum_step_hafnia_less_silica_eV": -0.642, "slab_gap_eV": 3.76, "highest_filled_state_shares": {"O": 0.96, "Si": 0.0, "Hf": 0.04, "Ba": 0.0, "Dy": 0.0}, "lowest_empty_state_shares": {"O": 0.48, "Si": 0.02, "Hf": 0.06, "Ba": 0.26, "Dy": 0.18}, "threshold_shift_V": -0.878, "largest_force_left_eV_per_angstrom": 0.926, "dopants": {"Ba": {"effective_coordination_number": 4.92, "oxygen_bond_angstrom": 2.708, "share_of_its_oxygens_on_Si": 0.5, "share_of_its_oxygens_on_Hf": 0.4}, "Dy": {"effective_coordination_number": 5.27, "oxygen_bond_angstrom": 2.272, "share_of_its_oxygens_on_Si": 0.33, "share_of_its_oxygens_on_Hf": 0.56}}, "Si_O_Si_bridges": 44, "oxygens_on_one_Si": 8, "O_O_bonds": 0}, "structure_from_the_learned_potentials": {"cell_angstrom": [10.5, 10.5, 30.0], "elements": "O Si O Si O O O Si O O Si Si O O Si Si O Si O Si O O O O O O Si O O Si Si O Si O O O O O O O O O Si O Si Si Si Si O O O O O O O O Si Si O O O O Si Si O O Si O O O O Si O O Hf O Hf O O O O O O O Hf Hf O Hf O O O O O O O O O O O Hf O Hf O O O Hf Hf O Hf O Hf O O O O Hf O O O O O Hf Hf Hf O Hf O Hf O O O O O Hf Hf O Hf Hf Hf O Hf O Hf O O O Ba Ba Dy Dy O Ba Dy O O Ba O O O Dy O O", "tags": "100110101110011100010110001110011100100000011001011110001000101100111110121121111111111222122111222222212111222122212121222111112221211222211122111111111111111111", "positions_angstrom": [[4.913, 1.362, 12.143], [8.084, 5.656, 6.878], [2.458, 1.23, 8.075], [1.685, 2.163, 11.338], [4.2, 6.228, 10.208], [4.621, 7.228, 5.784], [2.472, 2.942, 10.155], [8.967, 0.831, 7.463], [2.68, 8.442, 13.104], [6.16, 8.256, 10.921], [4.584, 5.509, 11.596], [7.81, 8.662, 7.08], [7.625, 8.585, 8.713], [8.34, 6.818, 10.896], [2.157, 6.935, 12.634], [6.689, 9.307, 9.827], [8.011, 5.58, 8.507], [2.859, 3.557, 6.046], [8.404, 7.239, 6.552], [7.06, 7.216, 11.823], [5.014, 1.647, 7.521], [8.123, 0.348, 13.249], [0.629, 3.219, 11.916], [6.356, 9.006, 6.448], [0.539, 3.223, 8.243], [4.599, 8.04, 8.247], [5.613, 2.678, 11.41], [9.235, 4.457, 10.616], [6.046, 5.983, 12.11], [5.016, 5.669, 6.198], [3.93, 6.607, 8.673], [7.417, 10.47, 10.689], [1.239, 7.37, 9.536], [2.222, 8.827, 15.669], [9.648, 1.973, 6.514], [4.716, 5.544, 7.775], [1.227, 0.815, 10.594], [10.43, 6.488, 9.231], [6.643, 5.344, 6.114], [5.637, 10.237, 9.037], [2.336, 6.854, 8.431], [2.965, 3.714, 7.657], [6.07, 1.26, 8.668], [6.869, 3.056, 12.272], [3.358, 8.95, 14.516], [10.417, 3.417, 6.724], [4.815, 8.59, 6.718], [8.563, 0.444, 11.686], [9.85, 0.458, 8.757], [9.798, 9.881, 11.286], [9.078, 1.906, 11.281], [3.445, 5.929, 12.687], [1.648, 7.141, 11.093], [3.967, 4.629, 5.451], [7.546, 1.38, 8.021], [0.984, 8.976, 9.322], [3.869, 1.413, 13.373], [3.644, 0.997, 6.932], [3.87, 9.921, 6.502], [9.304, 4.615, 6.494], [4.552, 3.911, 11.471], [1.226, 3.705, 5.742], [9.012, 5.83, 9.786], [9.488, 3.402, 11.822], [8.76, 9.914, 6.675], [3.258, 1.998, 5.686], [0.212, 10.263, 9.927], [6.293, 0.895, 15.634], [5.906, 2.302, 9.876], [7.584, 7.895, 13.187], [2.411, 1.688, 12.716], [2.073, 2.758, 8.609], [4.983, 5.364, 20.567], [3.273, 9.153, 22.728], [4.356, 1.58, 16.411], [8.523, 2.527, 20.926], [1.521, 8.039, 23.013], [6.92, 10.208, 18.815], [8.613, 0.028, 20.756], [1.476, 4.44, 16.844], [1.49, 7.707, 20.886], [8.515, 5.285, 20.746], [5.156, 2.594, 20.72], [3.439, 5.253, 18.623], [3.228, 1.36, 20.451], [3.204, 6.625, 20.277], [3.409, 8.02, 18.712], [10.272, 0.126, 24.116], [8.52, 4.224, 24.542], [5.019, 4.223, 24.549], [4.278, 10.403, 17.722], [8.523, 1.418, 24.491], [1.523, 9.478, 24.54], [6.838, 7.707, 18.851], [4.984, 3.292, 17.116], [9.984, 5.076, 18.671], [10.27, 9.154, 22.727], [8.52, 9.476, 24.542], [5.021, 6.666, 24.492], [3.272, 5.373, 24.118], [10.268, 1.376, 22.531], [3.273, 0.123, 24.119], [1.518, 6.668, 24.485], [1.742, 0.17, 19.782], [1.517, 1.419, 24.488], [8.559, 9.05, 19.365], [10.405, 1.122, 20.294], [9.822, 10.458, 18.493], [6.771, 0.124, 24.118], [3.274, 3.904, 22.727], [8.519, 2.788, 23.016], [8.514, 7.792, 20.937], [6.767, 3.905, 22.728], [3.273, 1.377, 22.536], [5.022, 9.475, 24.545], [4.937, 3.915, 19.054], [6.766, 6.627, 22.536], [3.162, 2.681, 18.96], [6.769, 9.155, 22.726], [10.312, 2.594, 18.922], [10.271, 6.626, 22.532], [8.52, 8.039, 23.016], [6.77, 5.373, 24.12], [8.562, 3.788, 19.366], [1.515, 5.3, 20.248], [6.837, 1.15, 20.395], [8.163, 9.091, 15.986], [1.45, 3.959, 18.72], [1.524, 4.226, 24.542], [3.272, 6.627, 22.534], [5.024, 1.418, 24.494], [4.93, 0.079, 20.431], [8.522, 6.665, 24.486], [10.306, 6.475, 20.347], [6.744, 6.35, 20.438], [10.272, 3.902, 22.727], [5.021, 8.037, 23.017], [1.523, 2.788, 23.014], [10.272, 5.374, 24.115], [5.035, 7.862, 20.828], [5.141, 9.075, 19.111], [8.92, 2.246, 15.816], [5.02, 2.787, 23.019], [6.77, 1.379, 22.534], [6.863, 4.911, 18.789], [1.025, 6.51, 13.667], [0.742, 2.962, 14.957], [8.47, 6.483, 16.989], [2.082, 9.942, 17.652], [7.478, 2.396, 14.219], [9.903, 7.676, 18.732], [3.292, 6.033, 16.209], [6.598, 9.399, 14.579], [1.491, 2.438, 20.953], [7.252, 2.255, 18.728], [10.122, 8.631, 13.798], [3.906, 10.482, 14.182], [9.119, 3.674, 13.357], [2.371, 1.252, 16.482], [8.138, 0.78, 17.102], [4.724, 8.185, 14.93], [4.197, 2.486, 14.514]]}, "structure_after_r2SCAN": {"cell_angstrom": [10.5, 10.5, 30.0], "elements": "O Si O Si O O O Si O O Si Si O O Si Si O Si O Si O O O O O O Si O O Si Si O Si O O O O O O O O O Si O Si Si Si Si O O O O O O O O Si Si O O O O Si Si O O Si O O O O Si O O Hf O Hf O O O O O O O Hf Hf O Hf O O O O O O O O O O O Hf O Hf O O O Hf Hf O Hf O Hf O O O O Hf O O O O O Hf Hf Hf O Hf O Hf O O O O O Hf Hf O Hf Hf Hf O Hf O Hf O O O Ba Ba Dy Dy O Ba Dy O O Ba O O O Dy O O", "tags": "100110101110011100010110001110011100100000011001011110001000101100111110121121111111111222122111222222212111222122212121222111112221211222211122111111111111111111", "positions_angstrom": [[4.817, 1.327, 11.731], [8.084, 5.656, 6.878], [2.458, 1.23, 8.075], [1.729, 2.122, 11.347], [4.227, 6.278, 10.212], [4.621, 7.228, 5.784], [2.444, 2.965, 10.162], [8.967, 0.831, 7.463], [3.041, 8.258, 12.828], [6.25, 8.259, 10.953], [4.598, 5.492, 11.559], [7.81, 8.662, 7.08], [7.625, 8.585, 8.713], [8.295, 6.654, 10.874], [2.194, 6.875, 12.574], [6.714, 9.33, 9.847], [8.011, 5.58, 8.507], [2.859, 3.557, 6.046], [8.404, 7.239, 6.552], [7.12, 7.177, 11.841], [5.014, 1.647, 7.521], [8.369, 0.353, 13.253], [0.675, 3.126, 12.039], [6.356, 9.006, 6.448], [0.539, 3.223, 8.243], [4.599, 8.04, 8.247], [5.677, 2.641, 11.306], [9.41, 4.378, 10.482], [5.984, 6.043, 12.221], [5.016, 5.669, 6.198], [3.93, 6.607, 8.673], [7.405, 10.524, 10.71], [1.231, 7.368, 9.521], [2.599, 8.75, 15.276], [9.648, 1.973, 6.514], [4.716, 5.544, 7.775], [1.271, 0.784, 10.584], [10.43, 6.488, 9.231], [6.643, 5.344, 6.114], [5.637, 10.237, 9.037], [2.336, 6.854, 8.431], [2.965, 3.714, 7.657], [6.07, 1.26, 8.668], [6.858, 2.84, 12.316], [3.772, 8.831, 14.188], [10.417, 3.417, 6.724], [4.815, 8.59, 6.718], [8.597, 0.504, 11.667], [9.85, 0.458, 8.757], [9.792, 9.902, 11.206], [9.129, 1.952, 11.258], [3.356, 5.708, 12.617], [1.617, 7.084, 11.068], [3.967, 4.629, 5.451], [7.546, 1.38, 8.021], [0.984, 8.976, 9.322], [4.054, 1.295, 13.121], [3.644, 0.997, 6.932], [3.87, 9.921, 6.502], [9.304, 4.615, 6.494], [4.683, 3.925, 11.351], [1.226, 3.705, 5.742], [9.046, 5.772, 9.759], [9.54, 3.443, 11.808], [8.76, 9.914, 6.675], [3.258, 1.998, 5.686], [0.225, 10.27, 9.899], [6.692, 0.9, 15.485], [6.042, 2.409, 9.767], [7.808, 7.801, 13.14], [2.494, 1.559, 12.689], [2.073, 2.758, 8.609], [6.142, 5.319, 19.701], [4.323, 9.196, 21.851], [4.766, 1.615, 16.169], [9.578, 2.565, 20.023], [2.571, 8.082, 22.137], [7.768, 10.258, 18.092], [9.58, 0.029, 19.852], [2.652, 4.183, 16.162], [2.54, 7.756, 19.99], [9.585, 5.298, 19.836], [6.083, 2.575, 19.922], [4.442, 5.091, 17.966], [4.259, 1.195, 19.528], [4.259, 6.536, 19.474], [4.455, 7.897, 17.956], [11.322, 0.169, 23.24], [9.57, 4.266, 23.666], [6.069, 4.266, 23.673], [4.795, 10.531, 17.627], [9.573, 1.46, 23.614], [2.573, 9.52, 23.663], [7.822, 7.767, 18.016], [5.999, 3.514, 16.106], [11.102, 5.155, 17.808], [11.321, 9.196, 21.85], [9.57, 9.518, 23.665], [6.071, 6.709, 23.616], [4.323, 5.416, 23.242], [11.318, 1.419, 21.655], [4.323, 0.165, 23.242], [2.568, 6.71, 23.608], [2.534, 0.145, 19.281], [2.567, 1.462, 23.612], [9.513, 9.054, 18.411], [11.305, 1.203, 19.485], [10.76, 10.556, 17.612], [7.821, 0.167, 23.242], [4.324, 3.946, 21.851], [9.57, 2.831, 22.14], [9.584, 7.827, 20.012], [7.817, 3.947, 21.852], [4.323, 1.419, 21.66], [6.072, 9.517, 23.669], [6.159, 3.876, 18.227], [7.816, 6.67, 21.66], [4.337, 2.596, 18.005], [7.819, 9.198, 21.85], [11.297, 2.648, 18.044], [11.321, 6.668, 21.655], [9.57, 8.082, 22.139], [7.82, 5.415, 23.244], [9.582, 3.845, 18.435], [2.51, 5.331, 19.556], [7.755, 1.146, 19.652], [8.927, 9.272, 15.581], [2.52, 3.941, 18.115], [2.574, 4.268, 23.665], [4.322, 6.67, 21.658], [6.075, 1.46, 23.618], [5.967, 0.006, 19.869], [9.572, 6.707, 23.609], [11.37, 6.571, 19.473], [7.838, 6.384, 19.542], [11.322, 3.944, 21.85], [6.071, 8.079, 22.141], [2.573, 2.83, 22.138], [11.322, 5.416, 23.239], [6.075, 7.82, 20.022], [6.064, 9.054, 18.449], [9.201, 2.81, 15.696], [6.07, 2.829, 22.142], [7.82, 1.421, 21.658], [7.948, 5.015, 17.849], [1.036, 6.692, 13.654], [1.141, 2.859, 14.852], [9.882, 6.426, 15.864], [2.563, 9.626, 17.293], [7.394, 2.887, 14.418], [11.073, 7.856, 17.83], [4.537, 5.595, 15.425], [7.069, 9.443, 14.398], [2.609, 2.568, 19.966], [7.912, 2.419, 18.079], [10.671, 9.154, 13.633], [4.278, 10.34, 13.781], [9.063, 3.982, 13.228], [2.886, 0.978, 16.047], [8.78, 0.905, 16.483], [5.171, 8.165, 14.638], [4.523, 2.379, 14.189]]}, "notes_on_the_results": {"known_limit": "Where our DFT code holds a lanthanide's 4f shell in the core, it uses pslibrary's PAW files with an added f projector. That projector was set by agreement with VASP, so a repeat in VASP isn't wholly independent. "}, "run_times": ["melt and quench of 2 cells with the learned potential PET-MAD, 64 runs (162 atoms): 2,044 to 5,319 s each on 4 vCPUs (AMD EPYC, Intel Xeon).", "r²SCAN relaxation in our DFT code, 128 runs (162 atoms): 120 to 1,355 s each on 16 vCPUs (AMD EPYC, Intel Xeon).", "HSE06 single point in our DFT code, 4 runs (162 atoms): 487 to 841 s each on 16 vCPUs (AMD EPYC)."]}